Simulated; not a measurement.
{"formula": "SrCrP2O7", "space_group": "P2_1/c", "property": "refractive index and optical absorption", "method": {"name": "r²SCAN+U by independent particles, moved to HSE06's gap, without excitons, local fields, phonons or spin–orbit coupling", "program": "dft", "known_error": "We have no test on magnets, and in our tests on 54 other crystals with direct gaps over 1.2 eV, it missed the refractive index measured below the gap by 3% on average."}, "notes": ["In a magnet one shift for all transitions is crude, and those within an ion's own shell, which colour many such crystals, are missing.", "The onsets share the error of HSE06's gap. In our tests on 44 magnetic insulators of 3d metals, HSE06 missed the measured gap, mostly an edge of absorption, by 0.7 eV on average, and was usually too wide.", "The remaining notes are on the crystal's structure and ground state.", "In our tests on oxides, the gap in r²SCAN with a U missed measured ones by 0.5 eV on average, and was about as often too wide as too narrow.", "r²SCAN+U can choose the wrong magnetic order, or give one to a crystal that really has none."], "values": {"refractive_index_at_long_wavelengths": 1.64, "electronic_permittivity": 2.68, "refractive_index_at_589_nm": 1.65, "birefringence_at_long_wavelengths": 0.008, "birefringence_at_589_nm": 0.009, "abbe_number": 75, "onset_of_direct_absorption_at_1_per_μm_eV": 5.68, "onset_above_band_gap_eV": 1.13, "onset_of_direct_absorption_at_10_per_μm_eV": 7.51, "direct_absorption_at_589_nm_per_μm": 0, "efficiency_of_an_ideal_solar_cell_0.5_μm_thick_by_direct_absorption_percent": 0.0}, "structure": {"cell": {"a": 5.441, "b": 8.302, "c": 13.639, "beta": 113.18}, "sites": [["Sr", "4e", 0.0081, 0.1574, 0.2215], ["Cr", "4e", 0.3206, 0.6448, 0.6108], ["P", "4e", 0.3285, 0.1973, 0.0141], ["P", "4e", 0.4072, 0.0389, 0.6612], ["O", "4e", 0.1244, 0.1815, 0.9013], ["O", "4e", 0.1842, 0.0616, 0.6995], ["O", "4e", 0.2577, 0.099, 0.0948], ["O", "4e", 0.3149, 0.1165, 0.5448], ["O", "4e", 0.3337, 0.6237, 0.7663], ["O", "4e", 0.3822, 0.6645, 0.472], ["O", "4e", 0.4748, 0.6351, 0.1498]], "relaxed_in": "r²SCAN+U (U = 1 eV on Cr)", "starting_structure": "a measured one from the Crystallography Open Database"}, "ground_state": {"method": "r²SCAN+U", "program": "dft", "energy_above_hull_meV_per_atom": 0, "magnetic_order": "antiferromagnetic"}, "notes_on_the_results": {"notes": ["Every transition is moved up by 1.86 eV, which makes the least direct gap 4.55 eV, as in HSE06. That is also its band gap.", "The transition across r²SCAN+U's least direct gap is forbidden or nearly so: its Kane energy 2|p|²/m is under 0.01 eV. No transition at that point up to 3.0 eV higher has a mean Kane energy of 1 eV.", "Direct absorption that is under 1 per μm, but can still matter in a thick piece, begins at the least direct gap of 4.55 eV.", "Some polarisation reaches 1 per μm at 4.70 eV, and each has done so by 5.72 eV. But they don't all reach it at once until 7.40 eV.", "Up to 12 eV, the mean ε₂, smoothed, has peaks of 0.22 at 6.8 eV, 0.76 at 7.7 eV and 1.8 at 9.9 eV."]}, "run_times": {"this_property": ["HSE06 single point with band energies (88 atoms, 6 k-points, bands at 1 k-point, spin-polarised): 1.8 min on 32 vCPUs (AMD EPYC).", "r²SCAN+U single point with independent-particle optics (88 atoms, 36 k-points, 328 empty bands, spin-polarised): 93 min on 32 vCPUs (AMD EPYC).", "r²SCAN+U single point with independent-particle optics (88 atoms, 36 k-points, 1 k-point for the optics, 213 empty bands, spin-polarised): 3.8 min on 16 vCPUs (AMD EPYC).", "Together these used 52 vCPU-hours."]}}